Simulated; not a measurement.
{"material": "Cu(001) on AlF₃(10−10) (rhombohedral trifluoride structure)", "family": "metal films on oxides and halides", "design": {"metal": "Cu(001)", "substrate": "AlF3(10-10)"}, "interface": "Cu(001) on AlF₃(10−10) (rhombohedral trifluoride structure)", "metal_structure": "fcc", "model": "A clean film on a clean face, at 0 K. It is strained to a common cell with at least six of its atoms to a layer, and never to a smaller one or a multiple of that, even where the two lattices match, so it usually meets the face at many different sites. The work of adhesion is the work to part them, or twice the metal's surface energy if that is less. The contact angle follows from it by the Young–Dupré equation.", "method": "r²SCAN+rVV10 with PAW at 450 eV, in the DFT code. The learned potential PET-MAD searched for the face's reconstruction and the film's placing, and DFT relaxed the lowest that it found, with the ceramic's lower half held and the film's outer layers rigid. There is no dipole correction. Each material's crystal and surface energy, and an insulator's band edges, were calculated once beforehand, and aren't among this design's timed runs.", "check_against_measurements": {"summary": "The work of adhesion was compared with published wetting, mostly read at second hand (Harding 1970, Ogino 1973, Li 1992, Gladkikh 2015, and others). Nearly all is of liquid drops, whose works were divided by 0.78, the median ratio of the liquids' measured tensions to the calculated surface energies. On 46 pairs, changes were 0.73 J/m² off, against 0.84 for predicting none, but changes of substrate alone were no better than predicting none, and Fe, Co and Ni on silica came out about 1 J/m² too low. So the least change is supported only for a change of metal. A single contact angle, fitted to all pairs, does better, at 0.60. Pairs that reacted in the laboratory were left out, though some are allowed here, such as Ti on MgO. The angle was not scored, and the height and the barrier are unchecked. Three pairs that were found later, on Y₂O₃ and BaTiO₃, were missed by 0.4 to 0.6 J/m², and leave those figures nearly as they are. Only 16 of the listed crystals were compared, so the rest are unchecked, as are films of Sb, Bi and compounds.", "properties": {"work of adhesion": {"bar": "missed, with an error in a change of 0.73 J/m² where at most 0.45 was allowed, and 73% of signs right where 80% were needed", "least_change_taken_as_resolved": "0.8 J/m²"}}, "failed": {"a work of adhesion's change between two substrates": "an error in a change of 0.68 J/m², against a bar of 0.45 and 0.60 for predicting no change"}}, "known_limit": "The work to part is the strained film's, while the metal's surface energy is the unstrained one. The contact angle, the cap on the work of adhesion and any interface energy therefore mix the two, and may be biased where the strain changes the film's area by over 5%, as it does in this cell. The size of that bias wasn't calculated.", "work_of_adhesion_J_per_m2": 0.23, "work_to_part_J_per_m2": 0.23, "work_to_part_before_sides_relax_J_per_m2": 0.24, "work_to_part_by_PET_MAD_J_per_m2": 0.15, "given_back_as_sides_relax_J_per_m2": {"film": 0.0, "ceramic": 0.01}, "contact_angle_degrees": 153, "metal_surface_energy_J_per_m2": 2.02, "ceramic_surface_energy_mean_of_both_faces_J_per_m2": 1.28, "first_layer_above_highest_ceramic_atom_angstrom": 2.41, "first_layer_to_nearest_ceramic_atom": {"Cu–F": {"least_angstrom": 2.44, "mean_angstrom": 3.2, "film_atoms": 10, "film_atoms_near_the_least": 2, "near_means_within_angstrom": 0.35}, "Cu–Al": {"least_angstrom": 3.75, "mean_angstrom": 4.36, "film_atoms": 10, "film_atoms_near_the_least": 3, "near_means_within_angstrom": 0.35}}, "in_the_top_angstrom_of_a_cell_of_the_bare_face": "2 F", "area_angstrom2": 60.0, "film_principal_strains": [-0.0078, -0.0465], "angle_as_laid_between_film_shortest_in_plane_bond_and_face_shortest_repeat_degrees": 0.0, "k_mesh": [5, 2, 1], "electron_barrier_with_HSE06_edges_eV": 2.4, "ceramic_HSE06_gap_on_its_mesh_eV": 10.71, "barrier_range_over_the_middle_atoms_eV": 0.55, "barrier_definition": "The bulk's HSE06 conduction edge, lined up on the electrostatic potential at the slab's middle atoms, less the slab's r²SCAN+rVV10 Fermi level. The range is the span of those atoms' line-ups. That span is between single sites of a thin, relaxed slab, and isn't the mean's error. In 173 test designs the innermost atoms alone moved the mean by at most about 0.25 eV.", "bulk_HSE06_and_r2SCAN_edges_seconds_on_16_CPUs": 45, "crystals": ["AlF₃ is indexed in R-3c, with a = 4.802 Å, c = 12.491 Å, as DFT relaxed it. It started from the Crystallography Open Database's entry 1000467, which PET-MAD relaxed first."], "structure_relaxed_by_PET_MAD": {"cell_angstrom": [[-1.723, 4.482, 0.0], [-11.66, -4.482, 0.0], [0.0, 0.0, 28.088]], "elements": ["F", "F", "F", "Al", "Al", "F", "F", "F", "F", "F", "F", "Al", "Al", "F", "F", "F", "F", "F", "F", "Al", "Al", "F", "F", "F", "F", "F", "F", "Al", "Al", "F", "F", "F", "F", "F", "F", "Al", "Al", "F", "F", "F", "F", "F", "F", "Al", "Al", "F", "F", "F", "Cu", "Cu", "Cu", "Cu", "Cu", "Cu", "Cu", "Cu", "Cu", "Cu", "Cu", "Cu", "Cu", "Cu", "Cu", "Cu", "Cu", "Cu", "Cu", "Cu", "Cu", "Cu", "Cu", "Cu", "Cu", "Cu", "Cu", "Cu", "Cu", "Cu", "Cu", "Cu", "Cu", "Cu", "Cu", "Cu", "Cu", "Cu", "Cu", "Cu"], "positions_angstrom": [[-9.545, -3.097, 5.5], [-5.054, 2.615, 5.503], [-7.877, 0.176, 6.797], [-4.026, -1.445, 6.904], [-11.508, 0.614, 6.903], [-1.625, 1.316, 6.797], [-11.884, -1.04, 6.922], [-5.413, -0.468, 6.921], [-6.192, 1.727, 7.905], [-10.993, -3.19, 7.902], [-3.051, -0.632, 8.058], [-0.953, 2.166, 8.077], [-6.809, -0.006, 8.078], [-10.241, 0.665, 8.059], [-7.124, -1.751, 8.369], [-2.355, 3.25, 8.37], [-1.512, 0.986, 9.309], [-8.015, 0.495, 9.309], [-11.724, -1.414, 9.477], [-7.773, -2.988, 9.477], [-1.943, -0.747, 9.477], [-5.545, -0.08, 9.477], [-4.12, 2.014, 9.749], [-9.263, -2.014, 9.749], [-10.146, 0.21, 10.609], [-3.288, -0.23, 10.609], [-7.016, -2.154, 10.96], [-4.803, 0.74, 10.822], [-10.622, -1.523, 10.818], [-2.542, 3.624, 10.955], [-11.022, -3.256, 11.038], [-6.267, 1.751, 11.051], [-5.426, -0.471, 12.002], [-11.892, -1.036, 12.0], [-4.059, 1.604, 12.256], [-11.561, -4.416, 12.286], [-7.447, 2.265, 12.296], [-9.489, -1.673, 12.247], [-8.058, 0.519, 12.496], [-1.513, 0.979, 12.449], [-2.391, 3.302, 13.493], [-7.132, -1.786, 13.511], [-10.889, -3.593, 13.603], [-8.538, -0.845, 13.382], [-2.772, 1.653, 13.364], [-6.394, 2.11, 13.61], [-3.042, 0.859, 14.773], [-9.342, -0.48, 14.771], [-14.064, -2.666, 17.129], [-11.763, -1.725, 17.134], [-9.426, -0.81, 17.071], [-7.07, 0.06, 17.15], [-16.419, -3.54, 17.146], [-14.909, -0.425, 17.148], [-12.603, 0.524, 17.109], [-10.279, 1.437, 17.156], [-7.937, 2.302, 17.133], [-17.265, -1.298, 17.143], [-15.663, -1.973, 18.94], [-13.331, -1.067, 18.94], [-11.008, -0.152, 18.93], [-8.681, 0.733, 18.934], [-6.344, 1.625, 18.948], [-14.801, -4.212, 18.941], [-12.47, -3.308, 18.939], [-10.15, -2.385, 18.929], [-7.822, -1.499, 18.938], [-5.478, -0.617, 18.947], [-14.072, -2.629, 20.808], [-11.74, -1.732, 20.808], [-9.408, -0.836, 20.808], [-7.076, 0.06, 20.808], [-16.404, -3.525, 20.808], [-14.933, -0.388, 20.808], [-12.601, 0.508, 20.808], [-10.27, 1.405, 20.808], [-7.938, 2.301, 20.808], [-17.265, -1.284, 20.808], [-15.669, -1.956, 22.588], [-13.337, -1.06, 22.588], [-11.005, -0.164, 22.588], [-8.673, 0.733, 22.588], [-6.341, 1.629, 22.588], [-14.807, -4.197, 22.588], [-12.475, -3.301, 22.588], [-10.143, -2.405, 22.588], [-7.812, -1.508, 22.588], [-5.48, -0.612, 22.588]]}, "structure_relaxed_by_DFT": {"cell_angstrom": [[-1.723, 4.482, 0.0], [-11.66, -4.482, 0.0], [0.0, 0.0, 28.088]], "elements": ["F", "F", "F", "Al", "Al", "F", "F", "F", "F", "F", "F", "Al", "Al", "F", "F", "F", "F", "F", "F", "Al", "Al", "F", "F", "F", "F", "F", "F", "Al", "Al", "F", "F", "F", "F", "F", "F", "Al", "Al", "F", "F", "F", "F", "F", "F", "Al", "Al", "F", "F", "F", "Cu", "Cu", "Cu", "Cu", "Cu", "Cu", "Cu", "Cu", "Cu", "Cu", "Cu", "Cu", "Cu", "Cu", "Cu", "Cu", "Cu", "Cu", "Cu", "Cu", "Cu", "Cu", "Cu", "Cu", "Cu", "Cu", "Cu", "Cu", "Cu", "Cu", "Cu", "Cu", "Cu", "Cu", "Cu", "Cu", "Cu", "Cu", "Cu", "Cu"], "positions_angstrom": [[-9.545, -3.097, 5.5], [-5.054, 2.615, 5.503], [-7.877, 0.176, 6.797], [-4.026, -1.445, 6.904], [-11.508, 0.614, 6.903], [-1.625, 1.316, 6.797], [-11.884, -1.04, 6.922], [-5.413, -0.468, 6.921], [-6.192, 1.727, 7.905], [-10.993, -3.19, 7.902], [-3.051, -0.632, 8.058], [-0.953, 2.166, 8.077], [-6.809, -0.006, 8.078], [-10.241, 0.665, 8.059], [-7.124, -1.751, 8.369], [-2.355, 3.25, 8.37], [-1.512, 0.986, 9.309], [-8.015, 0.495, 9.309], [-11.724, -1.414, 9.477], [-7.773, -2.988, 9.477], [-1.943, -0.747, 9.477], [-5.545, -0.08, 9.477], [-4.12, 2.014, 9.749], [-9.263, -2.014, 9.749], [-10.156, 0.206, 10.577], [-3.297, -0.233, 10.578], [-7.006, -2.17, 10.929], [-4.806, 0.742, 10.842], [-10.621, -1.528, 10.842], [-2.545, 3.639, 10.924], [-11.037, -3.255, 11.035], [-6.274, 1.742, 11.042], [-5.43, -0.485, 11.977], [-11.905, -1.033, 11.978], [-4.033, 1.596, 12.236], [-11.579, -4.424, 12.3], [-7.461, 2.254, 12.308], [-9.472, -1.646, 12.231], [-8.07, 0.515, 12.5], [-1.532, 0.955, 12.467], [-2.383, 3.262, 13.458], [-7.143, -1.764, 13.472], [-10.885, -3.58, 13.571], [-8.562, -0.829, 13.432], [-2.79, 1.612, 13.415], [-6.375, 2.098, 13.574], [-3.139, 0.692, 14.713], [-9.496, -0.413, 14.707], [-14.068, -2.635, 17.137], [-11.759, -1.735, 17.123], [-9.413, -0.83, 17.114], [-7.072, 0.06, 17.13], [-16.418, -3.532, 17.131], [-14.916, -0.4, 17.14], [-12.602, 0.515, 17.109], [-10.27, 1.421, 17.14], [-7.939, 2.303, 17.117], [-17.266, -1.295, 17.127], [-15.67, -1.963, 18.938], [-13.332, -1.06, 18.946], [-11.007, -0.16, 18.933], [-8.675, 0.734, 18.939], [-6.346, 1.626, 18.943], [-14.807, -4.204, 18.94], [-12.476, -3.304, 18.943], [-10.149, -2.4, 18.933], [-7.814, -1.504, 18.939], [-5.478, -0.614, 18.942], [-14.073, -2.629, 20.798], [-11.741, -1.733, 20.798], [-9.409, -0.836, 20.798], [-7.077, 0.06, 20.798], [-16.405, -3.526, 20.798], [-14.934, -0.388, 20.798], [-12.602, 0.508, 20.798], [-10.27, 1.404, 20.798], [-7.938, 2.301, 20.798], [-17.266, -1.285, 20.798], [-15.67, -1.957, 22.579], [-13.338, -1.06, 22.579], [-11.006, -0.164, 22.579], [-8.674, 0.732, 22.579], [-6.342, 1.629, 22.579], [-14.808, -4.198, 22.579], [-12.476, -3.301, 22.579], [-10.144, -2.405, 22.579], [-7.812, -1.509, 22.579], [-5.48, -0.612, 22.579]]}, "run_times": ["search of a film's placings with PET-MAD (88 atoms): 109 s on 16 vCPUs (AMD EPYC).", "r²SCAN+rVV10 relaxation of a slab, 5 runs (40 to 88 atoms): 46 to 154 s each on 16 vCPUs (AMD EPYC, Intel Xeon).", "r²SCAN+rVV10 levels of a slab (88 atoms): 80 s on 16 vCPUs (AMD EPYC)."]}